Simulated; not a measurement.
{"formula": "SrPd2AsH", "space_group": "Cmcm", "property": "orbital make-up of the electronic states", "method": {"name": "r²SCAN, with Löwdin's projections of the states", "program": "our DFT code", "known_error": "In our tests on 61 crystals, our DFT code and VASP agreed within 0.05 eV on a centre and 1 point on a share nine times in ten, but another choice of orbitals often changes a share by 10 to 60% of itself, and typically moves a centre by 0.1 eV, or by 0.3 for an early metal's d and 0.7 for a metal's p."}, "notes": ["Our DFT code projects the states on free atoms' orbitals, made orthogonal by Löwdin's method, and our own script averages over energy, so counts and shares are approximate.", "A shell's centre is the mean energy of the middle 80% of its filled states, over all its element's atoms, and its marks are the means around their 10% and 90% points. Its count includes its share of the bonds, so a formally empty shell has one too.", "Energies are from the Fermi level, and states are counted down to −12 eV, or −17 for As 4s and As 4p. A shell may have gaps between its marks, so its centre is a mean and needn't be a level. Weight in a distant band can pull a mark far out, and the centre too.", "Densities of states are of both spins, and are converged to about 5%, except beside narrow peaks and in dips. Those at the Fermi level are averaged over about 0.1 eV, so beside a steep edge they take in its tail.", "The rest of the states lies in shells that aren't named, such as most elements' outer s, or in no orbital, as between the atoms. Most metals' empty p shells aren't projected on, so their neighbours' counts and shares take in part of that weight.", "The empty d shell of Sr is projected on for the shares, and not for the counts.", "The d shell of Sr is wide enough to take in part of the neighbours' states, so its weight at the Fermi level can be too high."], "values": {"filled_shells": {"Pd 4d": {"electrons_per_atom": 9.4, "centre_eV": -3.15, "lower_mark_eV": -5.2, "upper_mark_eV": -1.6}, "As 4s": {"electrons_per_atom": 1.7, "centre_eV": -11.61, "lower_mark_eV": -12.2, "upper_mark_eV": -5.6}, "As 4p": {"electrons_per_atom": 3.9, "centre_eV": -3.75, "lower_mark_eV": -5.7, "upper_mark_eV": -0.6}, "H 1s": {"electrons_per_atom": 1.3, "centre_eV": -5.24, "lower_mark_eV": -6.4, "upper_mark_eV": -1.0}}, "states_at_the_fermi_level_per_eV_per_atom": 0.28, "mean_states_per_eV_per_atom_in_ranges_from_the_fermi_level": {"−1.5 to 0 eV": 0.42, "−0.3 to 0 eV": 0.33, "0 to 0.3 eV": 0.26, "0 to 1.5 eV": 0.24}, "shares_at_the_fermi_level_percent": {"Pd 4d": 40, "As 4p": 32, "Sr 4d": 15, "H 1s": 4, "As 4s": 2, "the rest": 7}, "states_at_the_fermi_level_per_eV_per_atom_of_its_element": {"Sr 4d": 0.2, "Pd 4d": 0.28, "As 4s": 0.029, "As 4p": 0.44, "H 1s": 0.052}}, "structure": {"cell": {"a": 4.108, "b": 11.109, "c": 7.303}, "sites": [["Sr", "4c", 0, 0.4488, 0.25], ["Pd", "8f", 0, 0.1631, 0.0538], ["As", "4c", 0, 0.7287, 0.25], ["H", "4a", 0, 0, 0]], "relaxed_in": "r²SCAN", "starting_structure": "a calculated one from the Alexandria database"}, "ground_state": {"method": "r²SCAN", "program": "our DFT code", "energy_above_hull_meV_per_atom": 0, "magnetic_order": "none"}, "notes_on_the_results": {"notes": ["Within 1.5 eV of the Fermi level the density of states, per eV and atom and averaged over about 0.1 eV, is highest (0.52) at −0.85 eV. Within 1.5 eV of the Fermi level it is lowest (0.088) at the upper end of that range."]}, "run_times": {"this_property": ["Our DFT code, r²SCAN single point with density of states, 2 runs (10 atoms, 405 k-points, 2,601-point k-mesh for the density of states): 52 to 58 s each on 16 vCPUs (Intel Xeon).", "Of these, the runs added for the analysis of the shells (methods run: r²SCAN) used 14 vCPU-minutes.", "Of these, the runs added for the analysis of the Fermi level (methods run: r²SCAN) used 15 vCPU-minutes.", "A calculation may also rest on runs that weren't added for it."]}}